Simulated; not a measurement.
{"formula": "MgRh4Zn2Ga", "space_group": "P4/mmm", "property": "optical response and colour of a metal", "method": {"name": "r²SCAN", "program": "dft", "known_error": "In our tests on 21 metals, its reflectance near 633 nm missed the measured one by 4 percentage points in the median, but by 19 to 28 in copper, TiN and AuAl₂, and in an earlier test by 38 in VN."}, "notes": ["The spectrum is that of independent particles, without local fields or spin–orbit coupling. The free electrons' damping isn't calculated, but taken as 0.1 eV. The transitions between bands are smeared by 0.1 eV, and their lifetimes, which would smooth peaks and dips, are left out.", "A reflectance is a flat surface's at normal incidence, and the colour is that of its mirror reflection in daylight. They and ε are means over polarisations. The film is free-standing and has that mean ε, and the sunlight is AM1.5G. The sphere is far smaller than the wavelength, and a value for a range is a mean over photon energy.", "The lowest plasmon is taken as the first energy at which ε₁ rises through zero with an ε₂ under 2, or under 5 if that zero is sharp. The strongest peak of energy loss can lie far higher. Over 8 eV ε₁ often grazes zero, so the plasmon can be many eV wide, and another zero could have counted. Its energy hasn't been tested against measurement."], "structure": {"cell": {"a": 4.25, "c": 6.038}, "sites": [["Mg", "1a", 0, 0, 0], ["Rh", "4i", 0, 0.5, 0.2584], ["Zn", "1b", 0, 0, 0.5], ["Zn", "1c", 0.5, 0.5, 0], ["Ga", "1d", 0.5, 0.5, 0.5]], "relaxed_in": "r²SCAN", "starting_structure": "a calculated one from the Open Quantum Materials Database"}, "values": {"unscreened_plasma_energy_of_free_electrons_eV": 6.37, "least_unscreened_plasma_energy_over_polarisations_eV": 6.21, "polarisation_of_plasmon_and_onset": "none, as they are those of the mean ε", "lowest_plasmon_eV": 16.0, "interband_onset_eV": null, "reflectance_percent": {"450 nm": 50, "550 nm": 49, "633 nm": 48, "650 nm": 48}, "permittivity_at_633_nm": {"ε1": -0.54, "ε2": 13}, "interband_ε2": {"0.5 eV": 31, "0.75 eV": 21, "1 eV": 17, "1.25 eV": 12, "1.5 eV": 11, "2 eV": 13, "3 eV": 11, "5 eV": 4.7}, "plasmonic_quality_−ε1/ε2_at_633_nm": 0.04, "colour_CIELAB": {"L*": 75, "a*": -1, "b*": -2, "C*": 2}, "sunlight_absorbed_by_an_opaque_piece_percent": 38, "daylight_through_a_10_nm_film_percent": 30, "width_of_hyperbolic_range_eV": 0.0, "absorption_of_a_small_sphere_in_water_um2_per_um3": {"400 to 700 nm": 19, "700 to 1350 nm": 7.8}, "mean_interband_ε2_from_800_to_2500_nm": 17}, "ground_state": {"method": "r²SCAN", "program": "dft", "energy_above_hull_meV_per_atom": 3, "magnetic_order": "none"}, "notes_on_the_results": {"notes": ["The free electrons' plasma energy is 6.37 eV (6.4 across c and 6.2 along c). The mean ε₁ first rises through zero at 2.05 eV, but with an ε₂ of 14 that is too damped to count as a plasmon. The lowest zero that is sharp, or has little loss, is the plasmon at 16.00 eV.", "Up to 8 eV, the mean ε₂ of the transitions between bands has local peaks of 15 at 2.4 eV and 6.7 at 5.8 eV. It is already over 1 at 0.3 eV, the lowest energy that is looked at, so no onset is given. A clear window, in which it stays under 1 just above the plasmon, is looked for only where the plasmon lies under 5 eV.", "Between 0.5 and 5 eV, a small sphere of it in water absorbs with its most prominent peak at 4.36 eV, where its cross-section for each volume is 65 μm² per μm³ and ε is −0.68 + 5.5i for the polarisation that absorbs most. The sphere's plasmon needs ε₁ near −3.5 and a small ε₂.", "From 4.47 eV to 4.69 eV, ε₁ is negative for one polarisation and positive for another, and that is the widest of several such stretches. But to count as hyperbolic it has to be larger in size than ε₂ in both, and no such range is 0.05 eV wide. Within that stretch it comes nearest at 4.54 eV, where ε is 0.34 + 5.3i across c and −0.31 + 5.0i along c."]}, "run_times": {"this_property": ["r²SCAN single point with independent-particle optics (8 atoms, 490 k-points, 245-point k-mesh for the optics, 114 bands, k·p interpolation between the k-points): 65 s on 4 vCPUs (AMD EPYC)."]}}